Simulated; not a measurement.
{"series": "A radical breaks one of a surface atom's bonds (the surface: Si(111), with one H on each top Si atom; the site: 1; the bond: to *Si (a back bond); the atom's end groups: I₃; the atom's bonds to the solid: 1; the atom that the radical attacks: the reacting one; the added atom: Si)", "what_changes": "the etchant", "about": "These values are gathered from the members' own records, and the series may have further members that aren't given here. A pair of members is compared in the methods that have both. The methods disagree on it if two put it in opposite orders, each by more than any stated margin, and it's otherwise too close to tell if one is within that margin. Signs are counted likewise. A percentage is null where the mean size is within the margin. Agreement between methods doesn't show that they're right.", "quantities": [{"quantity": "the adsorption energy, in eV", "methods_and_checks": ["Plane-wave PAW DFT on slabs in the DFT code, with no zero-point terms. A learned potential proposed the structures, r²SCAN+rVV10 converged them, and any other method is a single point on those. For five abstractions of H from silanes and germane by H or Br atoms in the gas, whose measured activation energies are 0.03 to 0.22 eV, r²SCAN+rVV10 and HSE06-D3(BJ) gave no barrier, and CCSD(T) on r²SCAN+rVV10's paths was 67% too low, so all missed our mark. The highest step of one atom's removal didn't predict the measured activation energies of eight whole etches of Si and SiO₂, and missed our mark. Three of those, all by halogens or their atoms, had a stage for which no path to a stable product was found, and the other five were off by 0.8 eV on average (about 80%). RPBE has no dispersion term, so can put a state that dispersion binds, as it does a large adsorbed molecule, far too high. The methods' agreement is therefore also counted without it. A value “on a cluster” is a hybrid's on the slab, corrected to the named method on a cluster that is cut from it, and so isn't independent of that hybrid's."], "members": [{"member": "H", "note": "Its own record lists a doubt.", "r²SCAN+rVV10": -0.09, "CCSD(T) on a cluster": 0.01, "HSE06-D3(BJ)": -0.02, "rev-vdW-DF2": -0.08, "RPBE": 0.07, "ωB97M-V on a cluster": 0.05}, {"member": "I", "note": "Its own record lists a doubt. One of its states has partly filled levels, and so no true spin state.", "r²SCAN+rVV10": -0.64, "HSE06-D3(BJ)": -0.7, "rev-vdW-DF2": -0.71, "RPBE": -0.25}], "agreement": {"margin": 0.03, "all methods but CCSD(T) on a cluster and RPBE and ωB97M-V on a cluster": {"on_each_member's_sign": {"agree": 1, "disagree": 0, "too_close_to_tell": 1}, "on_each_pair's_order": {"agree": 1, "disagree": 0}}, "all methods": {"on_each_member's_sign": {"agree": 1, "disagree": 1}, "on_each_pair's_order": {"agree": 1, "disagree": 0}}, "HSE06-D3(BJ) against r²SCAN+rVV10": {"on_each_member's_sign": {"agree": 1, "disagree": 0, "too_close_to_tell": 1}, "on_each_pair's_order": {"agree": 1, "disagree": 0}, "mean_difference": 0.005, "mean_absolute_difference_as_percent_of_the_mean_size": 17.8, "mean_absolute_difference_in_changes_between_members_as_percent_of_their_mean_size": 23.6}, "rev-vdW-DF2 against r²SCAN+rVV10": {"on_each_member's_sign": {"agree": 2, "disagree": 0}, "on_each_pair's_order": {"agree": 1, "disagree": 0}, "mean_difference": -0.03, "mean_absolute_difference_as_percent_of_the_mean_size": 11.0, "mean_absolute_difference_in_changes_between_members_as_percent_of_their_mean_size": 14.5}, "RPBE against r²SCAN+rVV10": {"on_each_member's_sign": {"agree": 1, "disagree": 1}, "on_each_pair's_order": {"agree": 1, "disagree": 0}, "mean_difference": 0.275, "mean_absolute_difference_as_percent_of_the_mean_size": 75.3, "mean_absolute_difference_in_changes_between_members_as_percent_of_their_mean_size": 41.8}}}, {"quantity": "the reaction energy, in eV", "methods_and_checks": ["Plane-wave PAW DFT on slabs in the DFT code, with no zero-point terms. A learned potential proposed the structures, r²SCAN+rVV10 converged them, and any other method is a single point on those. For five abstractions of H from silanes and germane by H or Br atoms in the gas, whose measured activation energies are 0.03 to 0.22 eV, r²SCAN+rVV10 and HSE06-D3(BJ) gave no barrier, and CCSD(T) on r²SCAN+rVV10's paths was 67% too low, so all missed our mark. The highest step of one atom's removal didn't predict the measured activation energies of eight whole etches of Si and SiO₂, and missed our mark. Three of those, all by halogens or their atoms, had a stage for which no path to a stable product was found, and the other five were off by 0.8 eV on average (about 80%). RPBE has no dispersion term, so can put a state that dispersion binds, as it does a large adsorbed molecule, far too high. The methods' agreement is therefore also counted without it. A value “on a cluster” is a hybrid's on the slab, corrected to the named method on a cluster that is cut from it, and so isn't independent of that hybrid's."], "members": [{"member": "H", "note": "Its own record lists a doubt.", "r²SCAN+rVV10": -0.89, "CCSD(T) on a cluster": -0.55, "HSE06-D3(BJ)": -0.37, "rev-vdW-DF2": -0.88, "RPBE": -1.79, "ωB97M-V on a cluster": -0.56}, {"member": "I", "note": "Its own record lists a doubt. One of its states has partly filled levels, and so no true spin state.", "r²SCAN+rVV10": -0.3, "HSE06-D3(BJ)": 0.13, "rev-vdW-DF2": -0.22, "RPBE": -1.04, "ωB97M-V on a cluster": 0.19}], "agreement": {"margin": 0.03, "all methods but CCSD(T) on a cluster and RPBE and ωB97M-V on a cluster": {"on_each_member's_sign": {"agree": 1, "disagree": 1}, "on_each_pair's_order": {"agree": 1, "disagree": 0}}, "all methods": {"on_each_member's_sign": {"agree": 1, "disagree": 1}, "on_each_pair's_order": {"agree": 1, "disagree": 0}}, "HSE06-D3(BJ) against r²SCAN+rVV10": {"on_each_member's_sign": {"agree": 1, "disagree": 1}, "on_each_pair's_order": {"agree": 1, "disagree": 0}, "mean_difference": 0.475, "mean_absolute_difference_as_percent_of_the_mean_size": 79.8, "mean_absolute_difference_in_changes_between_members_as_percent_of_their_mean_size": 15.3}, "rev-vdW-DF2 against r²SCAN+rVV10": {"on_each_member's_sign": {"agree": 2, "disagree": 0}, "on_each_pair's_order": {"agree": 1, "disagree": 0}, "mean_difference": 0.045, "mean_absolute_difference_as_percent_of_the_mean_size": 7.6, "mean_absolute_difference_in_changes_between_members_as_percent_of_their_mean_size": 11.9}, "RPBE against r²SCAN+rVV10": {"on_each_member's_sign": {"agree": 2, "disagree": 0}, "on_each_pair's_order": {"agree": 1, "disagree": 0}, "mean_difference": -0.82, "mean_absolute_difference_as_percent_of_the_mean_size": 137.8, "mean_absolute_difference_in_changes_between_members_as_percent_of_their_mean_size": 27.1}, "ωB97M-V on a cluster against r²SCAN+rVV10": {"on_each_member's_sign": {"agree": 1, "disagree": 1}, "on_each_pair's_order": {"agree": 1, "disagree": 0}, "mean_difference": 0.41, "mean_absolute_difference_as_percent_of_the_mean_size": 68.9, "mean_absolute_difference_in_changes_between_members_as_percent_of_their_mean_size": 27.1}}}]}